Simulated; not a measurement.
{"formula": "FeCo6Pt", "space_group": "C2/m", "property": "magnetic moments under pressure", "method": {"name": "r²SCAN, from cells of slightly less and more volume with the shape and atoms relaxed, at 0 K", "program": "dft", "known_error": "In our tests of r²SCAN on three strongly magnetic metals, the net moment's fall with pressure was within 12% of the measured one in two of them, but three times too small in YFe₂, and in 29 crystals whose d ln m/d ln V was 1 or more, another meta-GGA found no magnetic order in half, and typically differed by a factor of two in the rest."}, "notes": ["The values leave out spin–orbit coupling.", "The remaining notes are on the crystal's structure and ground state.", "r²SCAN puts the magnetic metals Cr, Fe and Co too low in energy beside many of their compounds, so one that has been made can seem unstable, most of all where that element is among its competing phases.", "r²SCAN can give a metal moments that are too large, or that the real one lacks, and can choose the wrong order."], "values": {"log_moment_slope_with_log_volume": 0.47, "hydrostatic_bulk_modulus_GPa": 200}, "structure": {"cell": {"a": 8.055, "b": 3.575, "c": 7.235, "beta": 116.72}, "sites": [["Fe", "2a", 0, 0, 0], ["Co", "4i", 0.2437, 0, 0.3644], ["Co", "4i", 0.2531, 0, 0.8781], ["Co", "4i", 0.4958, 0, 0.2413], ["Pt", "2c", 0, 0, 0.5]], "relaxed_in": "r²SCAN", "starting_structure": "a calculated one from the Alexandria database"}, "ground_state": {"method": "r²SCAN", "program": "dft", "energy_above_hull_meV_per_atom": 91, "magnetic_order": "ferromagnetic"}, "notes_on_the_results": {"notes": ["With 2% less and more volume (steps of 0.02 in ln V), and the shape and atoms relaxed, in the same magnetic order, the pressure changes by +4.20 and −3.81 GPa, which is a bulk modulus of 200 GPa. Each 1% of volume changes a by 0.36%, b by 0.33% and c by 0.29%, and the angles too.", "The integral of the spin density's size, which is 2.04 μB per atom, changes by −1.00% when squeezed and by +0.90% when stretched, so d ln m/d ln V is 0.47. The net moment changes by −0.147 and +0.129 μB per formula unit."]}, "run_times": {"this_property": ["r²SCAN relaxation in a fixed cell, 7 runs (8 atoms, 960 k-points, spin-polarised): from 48 s (1 step) to 85 s (4 steps) on 16 vCPUs (Intel Xeon), summing to 7.7 min."]}}